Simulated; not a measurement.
{"formula": "Ir2In3", "space_group": "P-3m1", "property": "relaxed structure and formation energy", "method": {"name": "r²SCAN", "program": "our DFT code", "known_error": "On alloys and other crystals with few anions or none in our tests, it missed measured formation enthalpies by 0.05 eV per atom and volumes by 1.5% on average. Its competing phases and elements may have used one too. Put on one zero, their energies agreed within 0.13 meV per atom in nine of ten, but about one magnetic run in fifty ended in another state."}, "notes": ["A learned potential took the relaxation's first steps, and DFT finished it. No distortion of lower symmetry was looked for, except any that an order of spins or orbitals brings, so the crystal may be unstable against one.", "The values with spin–orbit coupling rest on a further run, with no atom moved. All the others leave it out. In our tests on six compounds, our DFT code and VASP differed by 0.01 eV per atom on average in the coupling's effect on the formation energy.", "The hull is built from a list of measured and predicted phases of these elements, in the same method. Most of those were relaxed by a learned potential and then loosely by DFT, which in a few left the potential's cell as it was.", "In our tests the cohesive energies of 22 transition metals missed by 0.4 eV per atom on average, and a compound carries its elements' errors in proportion.", "The states at the Fermi level are averaged over about 0.1 eV.", "A label such as In1 counts that element's sites, in the structure's order.", "The formation energy is relative to fcc Ir and tetragonal In.", "Our list of phases has no other structure of this formula, so none was compared."], "structure": {"cell": {"a": 4.509, "c": 5.517}, "sites": [["Ir", "2d", "1/3", "2/3", 0.1497], ["In", "1a", 0, 0, 0], ["In", "2d", "1/3", "2/3", 0.6435]], "relaxed_in": "r²SCAN", "before_relaxation": {"source": "a calculated one from the Alexandria database", "space_group": "P-3m1", "cell": {"a": 4.547, "c": 5.571}, "sites": [["Ir", "2d", "1/3", "2/3", 0.1489], ["In", "1a", 0, 0, 0], ["In", "2d", "1/3", "2/3", 0.6425]]}}, "values": {"formation_energy_eV_per_atom": -0.229, "energy_above_hull_meV_per_atom": 24, "cohesive_energy_eV_per_atom": 4.52, "band_gap_eV": 0.0, "states_at_fermi_level_per_eV_per_atom": 0.61, "unenhanced_sommerfeld_coefficient_mJ_per_K2_per_mol_of_atoms": 1.43, "density_g_per_cm3": 12.46, "volume_Å3_per_atom": 19.43, "magnetic_order": "none", "formation_energy_with_spin_orbit_eV_per_atom": -0.214, "band_gap_with_spin_orbit_eV": 0.0, "states_at_fermi_level_with_spin_orbit_per_eV_per_atom": 0.63, "dimensions_of_bonding": 3, "is_polar": false, "nearest_neighbours_Å": {"Ir–In": 2.72}, "neighbours": {"Ir": "8 In at 2.72 to 2.84 Å and 3 Ir at 3.08 Å", "In1": "6 Ir at 2.73 Å and 6 In at 3.26 Å", "In2": "5 Ir (1 at 2.72, 1 at 2.79 and 3 at 2.84 Å) and 6 In (3 at 3.05 and 3 at 3.26 Å)"}, "lowest_mixture_of_other_formulas": [{"formula": "IrIn2", "space_group": "Fm-3m", "share_of_atoms": 0.9, "formation_energy_eV_per_atom": -0.282, "structure_is_from": "Alexandria"}, {"formula": "Ir", "share_of_atoms": 0.1}], "energy_above_that_mixture_meV_per_atom": 24}, "notes_on_the_results": {"notes": ["The relaxed crystal is itself among the listed phases, one from Alexandria.", "No lower state came from starting with parallel or opposed spins."]}, "run_times": {"relaxation_and_ground_state": ["The learned potential PET-MAD, first guess at the structure, which DFT may not use (5 atoms): 15 s on 4 vCPUs (Intel Xeon).", "Our DFT code, r²SCAN single point, 11 runs: from 3 s (5 atoms, 8×8×8 k-mesh, light settings) to 16 s (10 atoms, 243 k-points, spin-polarised, light settings) on 4 vCPUs, summing to 97 s.", "Our DFT code, r²SCAN single point, 2 runs (10 atoms, spin-polarised, light settings): 5 s (256 k-points) and 10 s (224 k-points) on 16 vCPUs.", "Our DFT code, r²SCAN relaxation (5 atoms, 448 k-points, 5 steps): 13 s on 4 vCPUs (Intel Xeon Platinum 8488C).", "Our DFT code, r²SCAN single point with band energies (5 atoms, 525 k-points, bands at 231 k-points): 19 s on 4 vCPUs (Intel Xeon Platinum 8488C).", "Our DFT code, r²SCAN single point with density of states (5 atoms, 243 k-points, 1,944-point k-mesh for the density of states): 25 s on 4 vCPUs (AMD EPYC 7R43).", "Our DFT code, r²SCAN+SOC single point with density of states (5 atoms, 243 k-points, 1,944-point k-mesh for the density of states): 8 s on 16 vCPUs (AMD EPYC).", "Together these used 17 vCPU-minutes."]}}